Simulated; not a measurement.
{"formula": "K3Na(SO4)2", "space_group": "P-3m1", "property": "elastic stiffness", "method": {"name": "r²SCAN, from the stresses under strains of about 1% with the atoms relaxed, at 0 K", "program": "dft", "known_error": "In our tests of r²SCAN on semiconductors and insulators without moments, the bulk modulus was typically 6% from the measured one (167 crystals), and the shear modulus 4%, mostly too high (57)."}, "notes": ["The constants are the independent ones, in Voigt's notation, with x along a and y in the plane of a and b.", "The first three moduli are a polycrystal's, as Hill's means of Reuss's and Voigt's bounds, and they give the sound speeds and the Debye temperature. The hydrostatic bulk modulus is a single crystal's, in the limit of zero pressure. The minimum conductivity is Cahill's estimate of what vibrations alone would carry in the same solid fully disordered, at high temperature, and isn't the crystal's.", "An elastically stable crystal can still have unstable vibrations.", "The remaining notes are on the crystal's structure and ground state.", "The gap in r²SCAN is typically 20 to 30% too narrow, by our tests."], "values": {"bulk_modulus_GPa": 38.2, "shear_modulus_GPa": 23.5, "young_modulus_GPa": 58.4, "poisson_ratio": 0.24, "elastically_stable": true, "elastic_constants_GPa": {"C11": 73.5, "C12": 26.3, "C13": 15.1, "C33": 83.6, "C44": 19.5, "C14": -2.7}, "density_g_per_cm3": 2.73, "hydrostatic_bulk_modulus_GPa": 38.2, "bulk_modulus_bounds_GPa": [38.2, 38.2], "shear_modulus_bounds_GPa": [22.8, 24.1], "universal_anisotropy_index": 0.28, "bulk_over_shear_modulus": 1.63, "young_moduli_along_x_y_z_GPa": [62.3, 62.3, 79.0], "linear_compressibilities_along_x_y_z_per_TPa": [8.68, 8.68, 8.82], "longitudinal_sound_speed_km_per_s": 5.05, "transverse_sound_speed_km_per_s": 2.93, "mean_sound_speed_km_per_s": 3.25, "debye_temperature_K": 398, "minimum_lattice_thermal_conductivity_W_per_m_K": 1.0}, "measured": ["Measured: density 2.7 g/cm³ (glaserite (aphthitalite)).", "Measured: density 2.65 g/cm³ (glaserite)."], "structure": {"cell": {"a": 5.661, "c": 7.289}, "sites": [["K", "1a", 0, 0, 0], ["K", "2d", "1/3", "2/3", 0.3257], ["Na", "1b", 0, 0, 0.5], ["S", "2d", "1/3", "2/3", 0.7682], ["O", "2d", "1/3", "2/3", 0.9689], ["O", "6i", 0.191, 0.809, 0.6961]], "relaxed_in": "r²SCAN", "starting_structure": "a measured one from the Crystallography Open Database"}, "ground_state": {"method": "r²SCAN", "program": "dft", "energy_above_hull_meV_per_atom": 0, "magnetic_order": "none"}, "run_times": {"this_property": ["r²SCAN relaxation in a fixed cell for the elastic constants, 4 runs (14 atoms, 100 k-points, 5 steps): 12 to 17 s each on 16 vCPUs (AMD EPYC), summing to 56 s.", "r²SCAN relaxation in a fixed cell for the elastic constants (14 atoms, 100 k-points, 2 steps): 16 s on 4 vCPUs (AMD EPYC).", "Together these used 16 vCPU-minutes."]}}